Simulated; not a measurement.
{"formula": "RuSeS", "space_group": "Fdd2", "property": "electric field gradients and quadrupole couplings", "method": {"name": "r²SCAN", "program": "dft", "known_error": "In our tests on 74 crystals, 83 quadrupole couplings of various elements lay typically 10% from the measured ones, and within 25% four times in five, though small ones can be far off."}, "notes": ["The gradients are for atoms at rest. Vzz is the tensor's principal value of largest size. A coupling is the size of eQVzz/h, for the isotope's tabulated quadrupole moment Q (Stone, IAEA, INDC(NDS)-0833, 2021)."], "caution": "Some of these results are doubtful; see the notes after them.", "values": {"sites": {"Ru": {"Vzz_1e21_V_per_m2": -5.18, "asymmetry": 0.91, "isotope": "101Ru", "quadrupole_coupling_size_MHz": 57.6, "highest_NQR_line_MHz": 15.5}, "Se": {"Vzz_1e21_V_per_m2": 30.1, "asymmetry": 0.28}, "S": {"Vzz_1e21_V_per_m2": 13.9, "asymmetry": 0.18, "Vzz_axis": "towards a neighbouring S", "isotope": "33S", "quadrupole_coupling_size_MHz": 23.3, "highest_NQR_line_MHz": 11.7}}}, "structure": {"cell": {"a": 9.493, "b": 11.652, "c": 7.342}, "sites": [["Ru", "16b", 0.0038, 0.244, 0], ["Se", "16b", 0.1021, 0.0652, 0.5001], ["S", "16b", 0.1026, 0.0585, 0.9997]], "relaxed_in": "r²SCAN", "starting_structure": "a calculated one from the Alexandria database"}, "ground_state": {"method": "r²SCAN", "program": "dft", "energy_above_hull_meV_per_atom": 64, "magnetic_order": "none"}, "notes_on_the_results": {"notes": ["By Löwdin's projections, S's p orbital along the axis of Vzz holds 1.22 electrons, and the two across it 1.53 each on average. These counts move charge from anions to cations, so they compare only between sites with like neighbours, and to about 0.03 electron. In our tests such counts followed large changes of a gradient, but not always those of about 10%.", "Where the asymmetry is near 1, Vzz's sign and axis say little.", "The remaining notes are on the crystal's structure and ground state.", "Another structure of this formula, one from the Materials Project in space group P2_13, lies 45 meV per atom below the crystal.", "At its size, the gap in r²SCAN is typically 20 to 40% too narrow, by our tests, and can be under half the real one."]}, "run_times": {"this_property": ["r²SCAN single point with electric field gradients (12 atoms, 192 k-points): 16 s on 4 vCPUs (AMD EPYC).", "r²SCAN single point (12 atoms, 192 k-points): 29 s on 4 vCPUs (Intel Xeon).", "Together these used 3.0 vCPU-minutes."]}}